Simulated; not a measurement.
{"formula": "Ni3TeO6", "space_group": "R3", "property": "the band gap in LAK, TASK, mTASK or HLE17, semilocal stand-ins for a hybrid", "method": {"name": "a meta-GGA made for gaps, starting from the crystal as relaxed in r²SCAN+U (U = 2.4 eV on Ni)", "program": "VASP 6.6.1", "settings": {"functional": "HLE17"}, "run_in": "HLE17", "in_general": "Each meta-GGA is self-consistent on the ground state's structure and magnetic order, without spin–orbit coupling. Against measured gaps, our mean signed errors for s–p semiconductors and for insulators over 4.5 eV were: TASK +0.1 and −0.5 eV, mTASK +0.4 and +0.5, LAK −0.2 and −2.4, HLE17 −0.3 and −1.7, and r²SCAN −0.6 and −2.5. All were low for oxides with empty d shells, and TASK averaged −0.7 in oxides and fluorides. VASP gives the levels, and our own scripts find the band edges. Any check in GPAW calls Libxc through a wrapper of our own for LAK and HLE17, and makes some of its PAW files afresh.", "caveats": ["HLE17's authors scaled its exchange and correlation empirically, partly to match semiconductors' measured band gaps, and this crystal may have been among those used."]}, "structure": {"cell": {"a": 5.117, "c": 13.805}, "sites": [["Ni", "3a", 0, 0, 0], ["Ni", "3a", 0, 0, 0.2026], ["Ni", "3a", 0, 0, 0.4933], ["Te", "3a", 0, 0, 0.694], ["O", "9b", 0.0309, 0.6916, 0.7641], ["O", "9b", 0.0406, 0.3706, 0.2694]], "relaxed_in": "r²SCAN+U (U = 2.4 eV on Ni)", "starting_structure": "a measured one from the Crystallography Open Database"}, "values": {"band_gap_in_HLE17_in_eV": 1.88, "excess_of_the_least_direct_gap_over_the_band_gap_in_HLE17_in_eV": 0.09}, "notes_on_the_results": {"notes": ["Band gap in HLE17, by VASP, on the structure and in the magnetic order that r²SCAN+U gave: 1.88 eV, indirect. The least direct gap is 1.97 eV. That is in the zone of the magnetic cell, which is twice as large as the crystal's primitive cell and folds its bands.", "Band gap in r²SCAN+U itself, by our DFT code in the ground state: 2.37 eV, indirect.", "Moments within atomic spheres in HLE17: Ni 1.62 μB (r²SCAN+U has 1.69)."]}, "run_times": {"this_calculation": ["VASP, HLE17 ground state and band-edge search, including its r²SCAN start (20 atoms, 49 k-points, spin-polarised): 24 min on 16 vCPUs (AMD EPYC)."]}}